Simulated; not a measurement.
{"formula": "Li3TlZn4F12", "space_group": "Im-3", "property": "band gap", "method": {"name": "HSE06, without phonons or spin–orbit coupling, but for the values that name the coupling", "program": "dft"}, "notes": ["HSE06's band edges were sought on its k-mesh, at points where the ground state's bands lie at or near their edges, and where its own levels pointed to a narrower gap. So a place that symmetry doesn't fix is usually taken from those bands, and is only rough.", "The change that spin–orbit coupling makes to the gap is from HSE06 made self-consistent with it.", "In our tests on five halides of Tl or Pb, HSE06's gap with the coupling was 0.4 to 1.0 eV narrower than the measured one.", "Coordinates of k are in the reciprocal axes of the conventional cell."], "structure": {"cell": {"a": 7.652}, "sites": [["Li", "6b", 0, 0.5, 0.5], ["Tl", "2a", 0, 0, 0], ["Zn", "8c", 0.25, 0.25, 0.25], ["F", "24g", 0, 0.1832, 0.3169]], "relaxed_in": "r²SCAN", "starting_structure": "a calculated one from the Alexandria database"}, "values": {"band_gap_eV": 5.74, "gap_type": "indirect", "valence_top_at": "P", "conduction_bottom_at": "Γ", "least_direct_gap_eV": 6.09, "least_direct_gap_at": "near k = (0.33, 0.33, 0)", "band_gap_with_spin_orbit_eV": 5.74, "least_direct_gap_with_spin_orbit_eV": 5.99}, "ground_state": {"method": "r²SCAN", "program": "dft", "energy_above_hull_meV_per_atom": 43, "band_gap_eV": 4.78, "band_gap_with_spin_orbit_eV": 4.77, "magnetic_order": "none"}, "notes_on_the_results": {"on_the_method": {"known_error": "In our tests on ten ionic halides to which it gave 4 to 6 eV, HSE06 was 1.1 to 2.6 eV narrower than the measured band gap."}}, "run_times": {"this_property": ["HSE06 single point with band energies, 2 runs (20 atoms, 3×3×3 k-mesh): 13 s (bands at 4 k-points) and 13 s (bands at 1 k-point) on 16 vCPUs (Intel Xeon).", "HSE06+SOC single point with band energies (20 atoms, 3×3×3 k-mesh, bands at 1 k-point): 50 s on 16 vCPUs (Intel Xeon).", "Together these used 20 vCPU-minutes."]}}